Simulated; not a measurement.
{"title": "Au dissolved in NbAl₃", "series": ["Au in intermetallic compounds, on a host atom's site", "Guests in NbAl₃, on the Al site", "Guests in NbAl₃, on the Nb site"], "method": "Plane-wave PAW DFT in our DFT code, in a neutral periodic cell of the ideal crystal, of fixed size, at 0 K, with no zero-point energy or spin–orbit coupling. The learned potential PET-OMat-S 1.0 proposed starting structures, and gives none of the values. r²SCAN relaxed them with quicker settings: a 2×2×2 k-mesh, a smearing of 0.2 eV, coarser grids, larger cores for a host's late metals, and plane waves that fade out around 390 eV. r²SCAN's energies are single points at those structures, on a 6×6×5 mesh (interpolated from a coarser one) with that cutoff at 450 eV and a search for lower electronic and magnetic states, and are extrapolated from a smearing of 0.1 eV to none. PBEsol, RPBE and optB86b-vdW gave single points on the coarse mesh, with spin only where r²SCAN has moments and with those structures stretched to each one's own lattice, and take r²SCAN's correction for the mesh.", "definitions": "A solution energy is that of putting one guest atom in the crystal, and is positive where that costs energy. The guest comes from face-centred cubic Au. A removed host atom goes to a reservoir at either of two limits. Each is where the host meets that pure element (body-centred cubic Nb; face-centred cubic Al) or, if that comes first, where the other element's vacancies cost nothing. Each method has its own limits, which are named as in r²SCAN. These are outer bounds, which ignore antisites, the host's other compounds and any that the guest would form. A relaxation volume is by how much the defect would swell the crystal at a fixed shape (which the bulk modulus also assumes), from the cell's pressure. The strain energy is roughly what that swelling would take off the solution energy, and hasn't been taken off. A route's highest saddle includes the making of any vacancy, and so is its activation energy in equilibrium, along its easiest direction. Routes and sites that aren't listed aren't compared, and may be lower.", "known_errors": "These solution energies haven't been checked against measurements. In compounds, activation energies were on average 51% off the measured ones, and 9 of 10 were too high. That misses our mark for the values. In tests, a final mesh 1.6 times as dense moved 9 solution energies by 0.03 eV on average (0.9% of their size, and 0.06 eV at most). Cells of twice the size moved 15 solution energies by 0.05 eV on average (1.4% of their size, and 0.19 eV at most). VASP in our DFT code's place moved 9 solution energies by 0.01 eV on average (0.3% of their size, and 0.03 eV at most).", "host": {"name": "NbAl₃", "structure": "TiAl₃ type", "space_group": "I4/mmm (139)", "r²SCAN lattice constants, Å": [3.835, 3.835, 8.579], "r²SCAN bulk modulus, GPa": 136, "supercell": "108 sites, at least 11.5 Å from their images", "formation energy, eV per atom": {"r²SCAN": -0.48, "PBEsol": -0.42, "RPBE": -0.42, "optB86b-vdW": -0.42}, "r²SCAN mean Bader charges, e": {"Nb": -0.58, "Al": 0.19}, "r²SCAN chemical potentials, in eV from the pure elements'": {"Nb-rich": {"Nb": 0.0, "Al": -0.64}, "Al-rich": {"Nb": -1.93, "Al": 0.0}}}, "sites": {"on the Nb site": {"solution energy, eV": {"against pure Nb": {"r²SCAN": 2.22, "PBEsol": 1.77, "RPBE": 1.83, "optB86b-vdW": 1.83}, "Nb-rich": {"r²SCAN": 2.22, "PBEsol": 1.77, "RPBE": 1.83, "optB86b-vdW": 1.83}, "Al-rich": {"r²SCAN": 0.29, "PBEsol": 0.07, "RPBE": 0.15, "optB86b-vdW": 0.15}}, "agreement": "r²SCAN, PBEsol, RPBE and optB86b-vdW put its value against pure Nb from 1.77 to 2.22 eV, a spread of 20% of r²SCAN's value.", "in r²SCAN": {"guest's nearest atoms' distances, Å": {"Al": [2.69, 2.7, 2.71, 2.72, 2.91, 2.91, 2.92, 2.92, 2.92, 2.93, 2.94, 2.94]}, "guest's Bader charge, e": -2.2, "guest's Bader volume, Å³": 27.6, "guest's moment, μB": 0.0, "relaxation volume, Å³": 2.6, "those distances in the perfect crystal, Å": {"Al": [2.71, 2.71, 2.71, 2.71, 2.88, 2.88, 2.88, 2.88, 2.88, 2.88, 2.88, 2.88]}, "guest's distance from the site, Å": 0.02, "largest move of a host atom, Å": 0.06, "strain energy of the fixed cell, eV": 0.0, "atoms around the guest (x y z from it, Å)": "Al -1.91 -1.90 0.00; Al 1.93 -1.89 -0.01; Al -1.90 1.93 -0.01; Al 1.92 1.93 -0.01; Al 0.01 -1.96 2.15; Al -1.96 0.02 2.15; Al 0.01 -1.96 -2.16; Al -1.96 0.02 -2.16; Al 1.99 0.02 2.15; Al 0.01 1.99 2.14; Al 1.99 0.02 -2.16; Al 0.01 1.99 -2.16"}}, "on the Al site": {"solution energy, eV": {"against pure Al": {"r²SCAN": 0.4, "PBEsol": 0.12, "RPBE": 0.23, "optB86b-vdW": 0.2}, "Nb-rich": {"r²SCAN": -0.24, "PBEsol": -0.45, "RPBE": -0.33, "optB86b-vdW": -0.36}, "Al-rich": {"r²SCAN": 0.4, "PBEsol": 0.12, "RPBE": 0.23, "optB86b-vdW": 0.2}}, "agreement": "r²SCAN, PBEsol, RPBE and optB86b-vdW put its value against pure Al from 0.12 to 0.40 eV, a spread of 70% of r²SCAN's value.", "in r²SCAN": {"guest's nearest atoms' distances, Å": {"Al": [2.68, 2.68, 2.68, 2.68, 2.8, 2.81, 2.81, 2.81], "Nb": [2.95, 2.95, 2.95, 2.95]}, "guest's Bader charge, e": -2.41, "guest's Bader volume, Å³": 26.0, "guest's moment, μB": 0.0, "relaxation volume, Å³": 3.1, "those distances in the perfect crystal, Å": {"Al": [2.71, 2.71, 2.71, 2.71, 2.88, 2.88, 2.88, 2.88], "Nb": [2.88, 2.88, 2.88, 2.88]}, "guest's distance from the site, Å": 0.0, "largest move of a host atom, Å": 0.08, "strain energy of the fixed cell, eV": 0.0, "atoms around the guest (x y z from it, Å)": "Al -1.90 1.89 0.00; Al 1.90 1.89 0.00; Al 1.89 -1.90 0.00; Al -1.90 -1.90 0.00; Al 0.00 1.88 -2.08; Al 1.88 0.00 2.09; Al 0.00 -1.88 -2.09; Al -1.88 0.00 2.09; Nb 0.00 1.97 2.20; Nb 0.00 -1.97 2.20; Nb 1.97 0.00 -2.20; Nb -1.97 0.00 -2.20", "each Wyckoff site's energy over the lowest, with the quicker settings, eV": [["2b", 0.67], ["4d", 0.0]]}}}, "compared": {"Nb-rich": {"lowest of these sites": {"r²SCAN": "Al site", "PBEsol": "Al site", "RPBE": "Al site", "optB86b-vdW": "Al site"}, "each route's highest saddle over the guest on its lowest site, eV": {"by Al vacancies": {"r²SCAN": 3.59, "PBEsol": 3.54, "RPBE": 3.12, "optB86b-vdW": 3.3}}}, "Al-rich": {"lowest of these sites": {"r²SCAN": "Nb site", "PBEsol": "Nb site", "RPBE": "Nb site", "optB86b-vdW": "Nb site"}, "each route's highest saddle over the guest on its lowest site, eV": {"by Al vacancies": {"r²SCAN": 4.34, "PBEsol": 4.15, "RPBE": 3.75, "optB86b-vdW": 3.91}}}}, "run_times": ["r²SCAN relaxation of the perfect supercell, in our DFT code (108 atoms): 38 s on 16 vCPUs (AMD EPYC).", "r²SCAN single points at the full cutoff, on the fine mesh with a search for lower electronic states, and on the coarse mesh, in our DFT code, 3 runs (108 atoms): 27 to 28 s each on one H100.", "single points in PBEsol, RPBE, optB86b-vdW, in our DFT code, 3 runs (108 atoms): 11 to 17 s each on one H100.", "relaxations of a reference crystal or molecule in each functional, in our DFT code, 8 runs (1 to 4 atoms): 4 to 59 s each on 8 vCPUs (AMD EPYC, AMD EPYC 9755, Intel Xeon).", "a search for single sites' forms with the learned potential PET-OMat-S 1.0, which only proposes structures, 2 runs (108 atoms): 33 to 50 s each on 4 vCPUs (Intel Xeon).", "r²SCAN relaxations of one site, in our DFT code, 2 runs (108 atoms): 59 to 94 s each on 8 vCPUs (Intel Xeon 6975P-C)."]}